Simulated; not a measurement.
{"material": "Im-3m Ta(110) on P-6m2 MoC(10-10)", "family": "joints between two conductors", "design": {"substrate": "MoC", "film": "Ta", "fit": 1}, "method": "One abrupt interface between two stoichiometric slabs in vacuum, at 0 K, with the film strained to the substrate. Indices are on the axes of each space group's standard setting. Each crystal was relaxed beforehand in r²SCAN+rVV10 in VASP. The learned potential PET-MAD ranked its faces and endings, and with D3 chose the arrangement, and but for magnetic metals and some other magnets set the film's thinning and inner displacements and each slab's far face, which DFT holds as they are. r²SCAN+rVV10 in our DFT code (PAW, 480 eV, dipole correction) relaxed up to 6 Å on each side of the interface, and the same atoms of each slab alone, for up to three pairs of endings. The values are those of the pair with the highest work of separation less the cost of its two cuts, which is the potential's less what the bare slabs gain in DFT.", "check_against_measurements": {"summary": "The works were compared with published values for 30 pairs. The 6 pairs of solid elements, whose values rest on estimated surface energies, were 0.27 J/m² off (root mean square), but the 24 of a metal on a carbide, nitride or boride, mostly measured as liquid drops and then raised by 28% (the median by which the solid metals' calculated surface energies exceed their liquids' measured surface tensions), were 1.3 J/m² too high on average, and their differences hardly beat predicting none (1.15 against 1.26 J/m²). The work functions of 41 faces, nearly all of elements, were 0.31 eV off, and 0.11 eV too low on average. Works between other compounds, and the distance, are unchecked. About a fifth of the library was added after this comparison: most of its magnets, ordered alloys and semimetals, every crystal of over 24 atoms, and those with Pr, Nd or a noble gas.", "properties": {"work of separation": {"bar": "missed, with an error in a change of 1.18 J/m², against a bar of 0.45 and 1.44 for predicting no change", "least_change_taken_as_resolved": "1.45 J/m²"}, "contact potential": {"bar": "missed, with an error in a change of 0.41 eV, against a bar of 0.30 and 0.82 for predicting no change", "least_change_taken_as_resolved": "0.45 eV"}}}, "warnings": ["Nothing tests how far the two crystals would react in time, or whether this interface could be grown. Other faces, endings or oxygen contents can give very different values."], "substrate": {"formula": "MoC", "space_group": "P-6m2", "lattice_lengths_A": [2.909, 2.909, 2.82], "face": "(10-10)", "cells_in_the_ending": 1, "outer_planes_before_relaxing": "C, Mo at 0.8 Å, C at 2.5 Å", "on_the_relaxed_bare_face": "each element's outermost atom lies at a depth of 0.0 Å for C and 0.6 Å for Mo", "bare_work_function_eV": 5.36}, "film": {"formula": "Ta", "space_group": "Im-3m", "lattice_lengths_A": [3.294, 3.294, 3.294], "face": "(110)", "cells_in_the_ending": 1, "outer_planes_before_relaxing": "Ta, Ta at 2.3 Å", "note": "The lattice lengths are the unstrained crystal's, and the bare levels the strained film's.", "bare_work_function_eV": 4.84}, "fit": "3 cells of Ta(110) on 3 of MoC(10-10), with [1-1-1] along [1-210], in 24.6 Å² and 45 atoms; the film is strained by +4.8% and +2.0% in the plane and −3.7% along its normal", "values": {"work_of_separation_J_per_m2": 6.28, "shortest_distance_across_A": 2.16, "contact_potential_eV": -0.51}, "standard_errors": {}, "definitions": {"work_of_separation_J_per_m2": "The energy to part the interface into two relaxed slabs, with the film still strained.", "shortest_distance_across_A": "The shortest distance between an atom of the substrate and one of the film.", "contact_potential_eV": "The film's work function less the substrate's, on the bare faces that join."}, "search": ["the learned potential PET-MAD, with D3's dispersion, relaxed 32 placings, and has a work of separation of 6.71 J/m² for this one", "MoC ends, before relaxing and in one cell of its face, in C, Mo at 0.8 Å, C at 2.5 Å"], "other_endings": [], "bonding": "shortest distance across 2.16 Å (Ta–C, the film's atom first); contacts within 1.17 times their covalent radii and 0.7 Å of both atoms' shortest: Ta–C 28.4 per nm² at 2.16–2.51 Å, Ta–Mo 8.1 per nm² at 2.62–2.81 Å", "structure": {"cell_A": [[0.0, 2.909, 0.0], [-8.459, 0.0, 0.0], [0.0, 0.0, 34.56]], "symbols": "Mo C Mo C Mo C Mo C Mo C Mo C Mo C Mo C Mo C Mo C Mo C Mo C Mo C Mo C Mo C Ta Ta Ta Ta Ta Ta Ta Ta Ta Ta Ta Ta Ta Ta Ta", "substrate_atoms": 30, "positions_from_the_learned_potential_A": [[-5.64, 2.9, 6.54], [-4.23, 1.45, 7.24], [-5.64, 1.45, 8.97], [-4.23, 0.0, 9.81], [-5.64, 2.91, 11.49], [-4.23, 1.45, 12.33], [-5.65, 1.45, 14.0], [-4.26, 2.9, 14.81], [-5.62, 2.87, 16.54], [-4.17, 1.4, 17.37], [-2.82, 2.9, 6.54], [-1.41, 1.45, 7.24], [-2.82, 1.45, 8.97], [-1.41, 0.0, 9.81], [-2.82, 2.91, 11.49], [-1.41, 1.45, 12.33], [-2.81, 1.45, 13.98], [-1.38, 0.01, 14.83], [-2.82, 2.91, 16.42], [-1.44, 1.55, 17.46], [-0.0, 2.9, 6.54], [-7.05, 1.45, 7.24], [-0.0, 1.45, 8.97], [-7.05, 0.0, 9.81], [0.0, 2.91, 11.49], [-7.05, 1.45, 12.33], [-8.45, 1.46, 14.02], [-7.05, 0.0, 14.88], [-8.45, 0.05, 16.57], [-7.01, 1.46, 17.44], [-5.56, 1.17, 28.02], [-4.15, 2.14, 25.91], [-5.55, 1.17, 23.61], [-4.12, 2.22, 21.36], [-5.48, 1.26, 19.09], [-2.74, 0.2, 28.02], [-1.33, 1.18, 25.91], [-2.74, 0.21, 23.61], [-1.35, 1.11, 21.4], [-2.62, 0.36, 19.02], [-8.38, 2.14, 28.02], [-6.97, 0.21, 25.91], [-8.37, 2.14, 23.61], [-6.95, 0.18, 21.36], [-8.37, 1.78, 19.12]], "relaxed_positions_A": [[-5.64, 2.9, 6.54], [-4.23, 1.45, 7.24], [-5.64, 1.45, 8.97], [-4.23, 0.0, 9.81], [-5.64, 2.91, 11.49], [-4.23, 1.45, 12.33], [-5.65, 1.45, 14.01], [-4.25, 2.89, 14.8], [-5.62, 2.87, 16.53], [-4.15, 1.38, 17.38], [-2.82, 2.9, 6.54], [-1.41, 1.45, 7.24], [-2.82, 1.45, 8.97], [-1.41, 0.0, 9.81], [-2.82, 2.91, 11.49], [-1.41, 1.45, 12.33], [-2.82, 1.45, 13.98], [-1.39, 0.02, 14.82], [-2.82, 2.91, 16.41], [-1.46, 1.61, 17.48], [-0.0, 2.9, 6.54], [-7.05, 1.45, 7.24], [-0.0, 1.45, 8.97], [-7.05, 0.0, 9.81], [0.0, 2.91, 11.49], [-7.05, 1.45, 12.33], [-8.45, 1.46, 14.02], [-7.05, 0.0, 14.88], [-8.46, 0.07, 16.57], [-7.0, 1.46, 17.45], [-5.55, 1.14, 27.98], [-4.14, 2.12, 25.87], [-5.55, 1.14, 23.57], [-4.1, 2.19, 21.33], [-5.47, 1.27, 19.08], [-2.73, 0.17, 27.98], [-1.32, 1.15, 25.87], [-2.73, 0.18, 23.57], [-1.34, 1.08, 21.38], [-2.6, 0.33, 19.0], [-8.37, 2.11, 27.98], [-6.96, 0.18, 25.87], [-8.37, 2.11, 23.57], [-6.95, 0.15, 21.34], [-8.35, 1.77, 19.11]], "largest_force_eV_per_A": 0.037}, "run_times": ["structure search with the learned potential PET-MAD and D3 (45 atoms): 80 s on 16 vCPUs (Intel Xeon).", "r²SCAN+rVV10 relaxation of a slab in our DFT code, 3 runs (15 to 45 atoms): 29 to 74 s each on 16 vCPUs (Intel Xeon).", "r²SCAN+rVV10 single point of a slab in our DFT code, 3 runs (15 to 45 atoms): 29 to 108 s each on 16 vCPUs (Intel Xeon)."]}